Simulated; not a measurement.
{"formula": "KBi3O4Cl2", "space_group": "Amm2", "property": "refractive index and optical absorption", "method": {"name": "r²SCAN by independent particles, moved to HSE06's gap, without excitons, local fields, phonons or spin–orbit coupling", "program": "dft", "known_error": "In our tests on 54 crystals with direct gaps over 1.2 eV, it missed the refractive index measured below the gap by 3% on average, while Abbe numbers were about a quarter too high, and absorption near the edge was often only half the measured."}, "notes": ["If p, d or f levels of Bi form a band edge, spin–orbit coupling mixes them, which can brighten a weak or forbidden transition, though not one that parity forbids, and can shrink the spread between polarisations.", "The onsets share the error of HSE06's gap. In our tests on 56 compounds of Tl, Pb or Bi, HSE06 without spin–orbit coupling missed the measured gap by 0.5 eV on average, and was usually too wide.", "The remaining notes are on the crystal's structure and ground state.", "With spin–orbit coupling a gap in r²SCAN is usually too narrow, so it needn't be nearer the real one than the gap without."], "caution": "Some of these results are doubtful; see the notes after them.", "structure": {"cell": {"a": 5.561, "b": 5.552, "c": 12.744}, "sites": [["K", "2a", 0, 0, 0], ["Bi", "2a", 0, 0, 0.2806], ["Bi", "2b", 0.5, 0, 0.4537], ["Bi", "2b", 0.5, 0, 0.7787], ["O", "8f", 0.2607, 0.2393, 0.3641], ["Cl", "2a", 0, 0, 0.633], ["Cl", "2b", 0.5, 0, 0.1209]], "relaxed_in": "r²SCAN", "starting_structure": "a calculated one, made by putting other elements into a structure from the Materials Project or the Crystallography Open Database and relaxing it with the learned potential PET-OMat"}, "values": {"refractive_index_at_long_wavelengths": 2.12, "electronic_permittivity": 4.48, "refractive_index_at_589_nm": 2.19, "refractive_index_at_589_nm_by_polarisation": {"along a": 2.23, "along b": 2.24, "along c": 2.09}, "birefringence_at_long_wavelengths": 0.134, "birefringence_at_589_nm": 0.15, "abbe_number": 22, "onset_of_direct_absorption_at_1_per_μm_eV": 3.82, "onset_above_band_gap_eV": 0.27, "onset_of_direct_absorption_at_10_per_μm_eV": 4.67, "direct_absorption_at_589_nm_per_μm": 0, "efficiency_of_an_ideal_solar_cell_0.5_μm_thick_by_direct_absorption_percent": 0.2}, "ground_state": {"method": "r²SCAN", "program": "dft", "energy_above_hull_meV_per_atom": 9, "magnetic_order": "none"}, "notes_on_the_results": {"notes": ["Every transition is moved up by 0.64 eV, which makes the least direct gap 3.70 eV, as in HSE06. The band gap in HSE06 is 3.55 eV, and without phonons nothing is absorbed between the two.", "The transition across r²SCAN's least direct gap, at Γ, is forbidden or nearly so: its Kane energy 2|p|²/m is under 0.01 eV. The first transition at that point whose mean Kane energy is 1 eV or more lies 0.75 eV higher.", "Some polarisation reaches 1 per μm at 3.77 eV, and at 4.01 eV all of them do, a spread of 0.24 eV. By axis, it is first reached at 4.01 eV along a, 3.96 eV along b and 3.77 eV along c.", "Up to 11 eV, the mean ε₂, smoothed by 0.1 eV, has peaks of 7.1 at 6.3 eV, 6.4 at 7.0 eV and 6.5 at 7.9 eV.", "Spin–orbit coupling, which is left out, narrows the least direct gap by 0.27 eV, and may move the onsets by as much. A solar cell's efficiency could be far from this one.", "The remaining notes are on the crystal's structure and ground state.", "The crystal lies 9 meV per atom above another structure of this formula, one built by analogy with a form of LiBi₃O₄Cl₂, in space group Cmcm.", "Without spin–orbit coupling, a wide gap in r²SCAN of an oxide of Bi is typically within about 10% of the measured edge of absorption."]}, "run_times": {"this_property": ["HSE06 single point with band energies (10 atoms, 48 k-points, bands at 3 k-points): 14 s on 16 vCPUs (Intel Xeon).", "r²SCAN single point with independent-particle optics (10 atoms, 96 k-points, 48-point k-mesh for the optics, 85 bands, k·p interpolation between the k-points): 74 s on 4 vCPUs (Intel Xeon).", "r²SCAN single point with independent-particle optics (10 atoms, 96 k-points, 1 k-point for the optics, 19 empty bands): 21 s on 4 vCPUs (Intel Xeon).", "Together these used 10 vCPU-minutes."]}}